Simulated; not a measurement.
{"formula": "Mn4Zn5", "space_group": "I4/mmm", "property": "magnetic ground state among collinear orders", "method": {"name": "r²SCAN", "program": "dft", "known_error": "On metals of V to Ni other than oxides and halides in our tests, it told rightly whether a magnet has a net moment or is an antiferromagnet in 82 of 96, made strong magnets' net moments 14% too large on average, and gave moments to 13 of 22 that have no magnetic order. Its competing phases and elements may have used any of our builds. Put on one zero, their energies agreed within 0.13 meV per atom in nine of ten, but about one magnetic run in fifty ended in another state."}, "notes": ["The moments are spins alone, and a site's is that within a sphere whose radius is about 0.4 of its atom's shortest bond.", "Plain r²SCAN's moments in the antiferromagnetic metals that we tested were about right where the measured ones are large, but 1 to 2 μB too high where those are about 2 μB or less. Plain r²SCAN also gives moments, small or large, to many metals that have no magnetic order.", "r²SCAN's large moments on Mn made several metals' volumes over 5% too large in our tests."], "caution": "Some of these results are doubtful; see the notes after them.", "structure": {"cell": {"a": 8.143, "c": 3.826}, "sites": [["Mn", "8i", 0.331, 0, 0], ["Zn", "2a", 0, 0, 0], ["Zn", "8h", 0.3348, 0.3348, 0]], "relaxed_in": "r²SCAN", "starting_structure": "a calculated one from the Alexandria database"}, "values": {"magnetic_order": "antiferromagnetic", "kind_of_order_is_decided_in_this_method": true, "net_moment_μB_per_formula_unit": 0.0, "site_moments_μB": {"Mn": [3.74, -3.74]}, "list_of_orders": [{"order": "the ground state's order (spins opposed in none of the Mn–Mn pairs at 2.73 Å, all at 2.75 Å, all at 3.74 Å and none at 4.64 Å)", "energy_meV_per_magnetic_atom": -49}, {"order": "spins opposed in all of the Mn–Mn pairs at 2.73 Å, half at 2.75 Å, half at 3.74 Å and all at 4.64 Å", "energy_meV_per_magnetic_atom": -24}, {"order": "spins opposed in none of the Mn–Mn pairs at 2.73 Å, none at 2.75 Å, half at 3.74 Å and half at 4.64 Å", "energy_meV_per_magnetic_atom": -23}, {"order": "spins opposed in all of the Mn–Mn pairs at 2.73 Å, half at 2.75 Å, half at 3.74 Å and none at 4.64 Å", "energy_meV_per_magnetic_atom": -15.2}, {"order": "parallel spins", "energy_meV_per_magnetic_atom": 0}]}, "ground_state": {"method": "r²SCAN", "program": "dft", "energy_above_hull_meV_per_atom": 20}, "notes_on_the_results": {"notes": ["By their coarse meshes of k-points, the list's energies can be several meV off.", "Spins are opposed in all of the Mn–Mn pairs at 2.73 Å and in none at 2.75 Å.", "This is the lowest state found from 13 collinear starts. The list's distances and energies, per Mn, are from rougher runs with fewer k-points, on the structure relaxed from parallel spins. With the two compared states relaxed and with the full k-points, this state lies 63 meV per Mn below parallel spins. The list leaves out further states, from −9.6 up."]}}